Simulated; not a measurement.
{"formula": "LaCoZn", "space_group": "P-62m", "property": "Bader charges", "method": {"name": "r²SCAN, with Bader's analysis of the density", "program": "our DFT code", "known_error": "In our tests on over 100 crystals, our DFT code's and VASP's mean charges of an element differed by 0.01 e in the median, and by about 0.3 e at most, in perchlorates, where our DFT code's match a calculation with all the electrons."}, "notes": ["Sites are numbered by element in the order of the structure's list, and are given only where an element's atoms differ by 0.05 e or more.", "A Bader charge is not an oxidation state: in a salt it's usually smaller, and in an alloy it also counts how the atoms share the space.", "Our own script averages the atoms' charges, and gives any maximum of the density on a bond between two like atoms of a non-metal or metalloid to those atoms.", "Electrons between the atoms, as in an electride, count as an atom's unless the density has a maximum there.", "The remaining notes are on the crystal's structure and ground state.", "r²SCAN puts the magnetic metals Cr, Fe and Co too low in energy beside many of their compounds, so one that has been made can seem unstable, most of all where that element is among its competing phases.", "r²SCAN can give a metal moments that are too large, or that the real one lacks, and can choose the wrong order."], "caution": "The crystal's structure or ground state is in some doubt; see the notes after the results.", "structure": {"cell": {"a": 7.348, "c": 3.882}, "sites": [["La", "3f", 0.4206, 0, 0], ["Co", "1a", 0, 0, 0], ["Co", "2d", "1/3", "2/3", 0.5], ["Zn", "3g", 0.7731, 0, 0.5]], "relaxed_in": "r²SCAN", "starting_structure": "a calculated one from the Alexandria database"}, "values": {"mean_charges_e": {"La": 1.19, "Co": -0.8, "Zn": -0.39}, "charges_of_unlike_sites_e": {"Co1": -0.54, "Co2": -0.93}, "mean_basin_volumes_Å3": {"La": 22.5, "Co": 19.2, "Zn": 18.8}}, "ground_state": {"method": "r²SCAN", "program": "our DFT code", "energy_above_hull_meV_per_atom": 166, "magnetic_order": "antiferromagnetic"}, "notes_on_the_results": {"notes": ["The remaining notes are on the crystal's structure and ground state.", "Another structure of this formula, one from OQMD in space group C2/m, lies 93 meV per atom below the crystal.", "In its magnetic order, a distortion strains the crystal by up to 1.9% and shifts atoms by up to 0.05 Å, which is averaged out in the structure that is given."]}, "run_times": {"this_property": ["Our DFT code, r²SCAN single point with Bader charges (18 atoms, 312 k-points, spin-polarised): 4.2 min on 16 vCPUs (Intel Xeon)."]}}